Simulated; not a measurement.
{"formula": "Ca2Mn2Si2C", "space_group": "C2/m", "property": "plasma frequency and Fermi velocity", "method": {"name": "r²SCAN", "program": "The DFT code and BoltzTraP2 26.3.1", "known_error": "In our tests on 28 metals, its plasma frequencies missed the measured ones by 13% in the median and were mostly too high, most of all in the magnets Fe and FeSn, at 1.7 and 2.6 times the measured."}, "notes": ["BoltzTraP2 interpolated the bands from 707 irreducible k-points. The sums over the Fermi surface are at 300 K, without spin–orbit coupling. The plasma frequency is Drude's, unscreened. All electrons are taken to have one mean free path λ, which isn't calculated. Correlations that make electrons heavier are left out.", "These are the figures of the magnetic order that is given, and can change much with that order.", "The remaining notes are on the crystal's structure and ground state.", "r²SCAN can give a metal moments that are too large, or that the real one lacks, and can choose the wrong order."], "caution": "Some of these results are doubtful; see the notes after them.", "structure": {"cell": {"a": 10.888, "b": 4.055, "c": 7.082, "beta": 129.83}, "sites": [["Ca", "4i", 0.4312, 0, 0.7004], ["Mn", "4i", 0.1989, 0, 0.0844], ["Si", "4i", 0.1442, 0, 0.6956], ["C", "2a", 0, 0, 0]], "relaxed_in": "r²SCAN", "starting_structure": "a calculated one, made by putting other elements into a structure from the Materials Project or the Crystallography Open Database and relaxing it with the learned potential PET-OMat"}, "values": {"plasma_frequency_eV": 1.11, "rms_fermi_velocity_1e5_m_per_s": 2.15, "resistivity_times_mean_free_path_1e-16_ohm_m2": 92.1, "lowest_plasma_frequency_eV": 0.99, "highest_plasma_frequency_eV": 1.22, "resistivity_times_mean_free_path_along_best_axis_1e-16_ohm_m2": 79.1, "resistivity_times_mean_free_path_along_worst_axis_1e-16_ohm_m2": 106}, "ground_state": {"method": "r²SCAN", "program": "dft", "energy_above_hull_meV_per_atom": 70, "magnetic_order": "antiferromagnetic"}, "notes_on_the_results": {"notes": ["The plasma frequency is 1.22 eV along c, 1.10 normal to the bc plane and 0.99 along b, with a root mean square of 1.11. On their own k-mesh, these sums have 0.18 states per eV and atom at the Fermi level.", "The resistivity times λ is 79.1 × 10⁻¹⁶ Ω m² at 3° from [10−1], 95.3 at 22° from the normal to the ab plane and 106 along b, with a harmonic mean of 92.1.", "In this method it has few carriers, whose number rests on a slight overlap of the bands, so these figures are only rough."]}, "run_times": {"this_property": ["r²SCAN single point with band energies, 5 runs (14 atoms, 384 k-points, spin-polarised): from 25 s (bands at 112 k-points) to 51 s (bands at 320 k-points) on 16 vCPUs (AMD EPYC), summing to 3.2 min.", "BoltzTraP2, band interpolation and Boltzmann transport, 3 runs (14 atoms, 10 bands): from 3 s (112 irreducible k-points) to 4 s (707 irreducible k-points) on 4 vCPUs (AMD EPYC), summing to 10 s.", "Together these used 52 vCPU-minutes."]}}